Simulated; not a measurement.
{"formula": "Cr5Pt3", "space_group": "Cmmm", "property": "electric field gradients and quadrupole couplings", "method": {"name": "r²SCAN", "program": "dft", "known_error": "These runs use the DFT code's usual PAW data, as the ground state did."}, "notes": ["The gradients are for atoms at rest. Vzz is the tensor's principal value of largest size. A coupling is the size of eQVzz/h, for the isotope's tabulated quadrupole moment Q (Stone, IAEA, INDC(NDS)-0833, 2021). A site's number counts its element's sites in the structure's order.", "Spin–orbit coupling is left out, which can move the gradients at and beside Pt. In our tests it moved some heavy elements' by next to nothing, and Bi's in Bi₂Se₃ by over half.", "The gradients are those of the magnetic state, whose order, uneven filling of the orbitals or slight distortion can give a site a gradient or an asymmetry that the structure's symmetry forbids. Where it makes a site's atoms differ, the largest is given. An NQR line leaves out the hyperfine field of that order, which would split it.", "The remaining notes are on the crystal's structure and ground state.", "r²SCAN puts the magnetic metals Cr, Fe and Co too low in energy beside many of their compounds, so one that has been made can seem unstable, most of all where that element is among its competing phases.", "r²SCAN can give a metal moments that are too large, or that the real one lacks, and can choose the wrong order.", "r²SCAN's large moments on Cr made several metals' volumes over 5% too large in our tests."], "caution": "Some of these results are doubtful; see the notes after them.", "values": {"sites": {"Cr1": {"Vzz_1e21_V_per_m2": 2.47, "asymmetry": 0.24, "isotope": "53Cr", "quadrupole_coupling_size_MHz": 8.94, "highest_NQR_line_MHz": 4.51}, "Cr2": {"Vzz_1e21_V_per_m2": 1.51, "asymmetry": 0.96, "isotope": "53Cr", "quadrupole_coupling_size_MHz": 5.46, "highest_NQR_line_MHz": 3.12}, "Cr3": {"Vzz_1e21_V_per_m2": -0.62, "asymmetry": 0.07, "isotope": "53Cr", "quadrupole_coupling_size_MHz": 2.26, "highest_NQR_line_MHz": 1.13}, "Pt1": {"Vzz_1e21_V_per_m2": 6.0, "asymmetry": 0.15, "Vzz_axis": "along c"}, "Pt2": {"Vzz_1e21_V_per_m2": 6.08, "asymmetry": 0.07, "Vzz_axis": "along a"}}}, "structure": {"cell": {"a": 7.563, "b": 7.728, "c": 3.925}, "sites": [["Cr", "2a", 0, 0, 0], ["Cr", "4e", 0.25, 0.25, 0], ["Cr", "4j", 0, 0.2618, 0.5], ["Pt", "2b", 0.5, 0, 0], ["Pt", "4h", 0.2382, 0, 0.5]], "relaxed_in": "r²SCAN", "starting_structure": "a calculated one from the Alexandria database"}, "ground_state": {"method": "r²SCAN", "program": "dft", "energy_above_hull_meV_per_atom": 23, "magnetic_order": "ferrimagnetic"}, "notes_on_the_results": {"notes": ["By Löwdin's projections in the DFT code, Pt1's d orbitals hold 8.97 electrons, and dxy + dx²−y² − (dxz + dyz)/2 − dz² is +0.02, with z along the axis of Vzz; Pt2's d orbitals hold 8.96 electrons, and dxy + dx²−y² − (dxz + dyz)/2 − dz² is +0.01, with z along the axis of Vzz. These counts move charge from anions to cations, so they compare only between sites with like neighbours, and to about 0.03 electron. A positive imbalance makes Vzz more positive, but uneven p orbitals, which aren't counted, often outweigh it.", "The gradient at Pt1 and Pt2 is what is left of large parts that cancel.", "At Cr1, Cr2 and Cr3, a coarser mesh of k-points may change the gradient by up to a quarter, or by 0.04 × 10²¹ V/m² where it is small.", "We haven't compared a gradient at Pt1 and Pt2 with measurement, so the known error doesn't cover it.", "Where the asymmetry is near 1, Vzz's sign and axis say little."]}, "run_times": {"this_property": ["r²SCAN single point with electric field gradients (8 atoms, 3,388 k-points, spin-polarised): 53 s on 16 vCPUs (Intel Xeon).", "r²SCAN single point with electric field gradients on a coarser k-mesh as a check (8 atoms, 1,584 k-points, spin-polarised): 71 s on 16 vCPUs (Intel Xeon).", "r²SCAN single point (8 atoms, 800 k-points, spin-polarised): 37 s on 16 vCPUs (AMD EPYC).", "Together these used 43 vCPU-minutes."]}}